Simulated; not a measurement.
{"property": "migration barrier of a dopant or an impurity", "host": "La2O3", "host_structure": "hexagonal", "guest": "Ag", "defect": "interstitial Ag", "charge": 1, "unpaired_electrons": 0, "choice_of_charge": "A rough first look in r²SCAN tried the charges +2, +1 and 0. This one was taken as the lowest of those over part of the gap. It needn't be the stable one at a given Fermi level.", "definition": "The highest point of the lowest path that was found on which the guest can travel without end in at least one direction, counted from the defect's lowest form (a form is a relaxed local minimum), at a fixed charge and spin. As for diffusion in equilibrium, the path needn't pass through that form, though a guest that starts there has to get out of it first. The guest may take a host atom's site while that atom stays beside it (within 3.3 Å for the lowest form, unless the path has a lower one, and about 4.7 Å on the way, or 0.3 Å more in the larger cell). It leaves out the energy to form the defect, and any trapping at others.", "method": "Plane-wave PAW DFT in our DFT code, on the host's r²SCAN lattice, with the supercell fixed and all atoms free. Forms were relaxed from many starts and joined by climbing-image elastic bands, in r²SCAN at 420 eV, in 90 sites with one mean-value k-point. The search then went on from its low forms and hops in 240 sites with the Γ point. In all it took 62 relaxations and 22 bands in r²SCAN. r²SCAN's barrier is from single points on the deciding structures, at 520 eV with one mean-value k-point. HSE06's adds to each of those the change from r²SCAN to HSE06 in the 90-site cell, where both relaxed the forms and the bands. HSE06 had no search of its own. The barrier has no spin polarisation. Single points at 420 eV, with the searches' k-points, then tested the lowest form and the highest saddle against r²SCAN's triplet and, if that lay under 2.5 eV above, against a start with opposite spins. Warnings about magnetism can come from those. A charged cell has a uniform background, and no correction, which would nearly cancel in a barrier. There is no zero-point, thermal, spin–orbit or added dispersion term.", "known_errors": "Against measured barriers of interstitials, r²SCAN missed 13 in covalent semiconductors, mostly silicon, by 0.11 eV on average (at worst 0.75 too low); 5 of H, Li and He in TiO₂, SnO₂ and In₂O₃ by 0.42 eV on average (at worst 1.15 too low); and 10 loosely measured ones, most in nitrides, by 0.43 eV on average (at worst 1.15 too low). HSE06 did about as well. None was of a halogen or in HfO₂, ZrO₂ or Al₂O₃, and a measured barrier can include trapping or be along a harder direction. The search can miss a lower form or path. A second one, with other random starts and twice the effort, moved 3 of 97 barriers by over 0.1 eV. VASP, on the same structures, came within 0.02 eV of 18 r²SCAN barriers of closed-shell defects in hosts with a gap, on average, and 0.11 at worst.", "migration_barrier_eV": {"r2SCAN": 0.85, "HSE06": 0.71}, "r2SCAN_barrier_is_for_travel": "within the (0 0 1) plane", "directions": {"about": "These are r²SCAN's as relaxed, and those by extent count from form A. Directions and planes are in the conventional cell, and stand for their equivalents, which together may span more dimensions than one path does. All but the lowest had a lighter search, and so are upper bounds.", "r2SCAN_barriers_by_extent_of_travel_eV": {"within the (0 0 1) plane": 0.85, "in all three dimensions": 1.82}}, "path": {"about": "Structures and energies here are r²SCAN's as relaxed, before the final single points, and energies count from form A. A letter stands for all of a form's copies by symmetry, and a hop may be taken either way. Up to five of the lowest forms are listed, with those on the path. Other atoms than those named may lie well off their sites.", "forms": {"A": {"r2SCAN_energy_eV": 0.0, "is": "Ag between the sites. Nearest to the guest are 6 O at 2.44 Å and at least 6 La at 2.92 Å."}, "B": {"r2SCAN_energy_eV": 1.56, "is": "Ag between the sites. Nearest to the guest are 2 O at 1.94 to 2.04 Å."}, "C": {"r2SCAN_energy_eV": 1.7, "is": "Ag between the sites. Nearest to the guest are 2 O at 2.19 Å, 2 O at 2.46 to 2.47 Å and 2 La at 2.59 Å."}}, "hops": [{"hop": 1, "between": ["A", "A"], "largest_moves": "Ag by 3.9 Å", "r2SCAN_energies_along_it_eV": [0.0, 0.16, 0.26, 0.43, 0.74, 0.85, 0.74, 0.43, 0.26, 0.15, 0.0], "is_the_highest": true}], "a_sequence_of_hops_that_repeats": [1], "at_the_highest_saddle": "Nearest to the guest are 2 O at 2.05 Å."}, "r2SCAN_as_relaxed_by_sites_in_the_supercell_eV": {"90": 0.93, "240": 0.85, "90, for the larger cell's form and saddle": 0.93}, "structures": {"about": "The cells are the host's r²SCAN ones. The atoms are those within 4.5 Å of the guest, in Å from it, as r²SCAN relaxed them. The saddle needn't lie beside the lowest form.", "space_group": "P-3m1 (164)", "conventional_cell_ang": [[3.936, 0.0, 0.0], [-1.968, 3.408, 0.0], [0.0, 0.0, 6.124]], "supercell_ang": [[15.743, 0.0, 0.0], [-7.872, 13.634, 0.0], [0.0, 0.0, 18.372]], "lowest_form": ["Ag 0.00 0.00 0.00", "O -1.95 1.12 -0.93", "O -1.95 -1.13 0.93", "O 0.00 2.25 0.93", "O 1.95 -1.13 0.93", "O 0.00 -2.25 -0.93", "O 1.95 1.13 -0.93", "La -2.08 1.20 1.66", "La -2.08 -1.20 -1.66", "La 0.00 -2.40 1.66", "La 2.08 1.20 1.66", "La 0.00 2.40 -1.66", "La 2.08 -1.20 -1.66", "O 0.00 0.00 3.18", "O 0.00 0.00 -3.18"], "highest_saddle": ["Ag 0.00 0.00 0.00", "O 0.00 -1.02 1.77", "O 0.00 1.02 -1.77", "La 0.00 1.45 2.32", "La 0.00 -1.45 -2.32", "O -1.76 2.24 0.91", "O -1.76 -2.24 -0.91", "O 1.76 2.24 0.91", "O 1.76 -2.24 -0.91", "La -1.99 2.33 -1.57", "La -1.99 -2.33 1.57", "La 1.99 2.33 -1.57", "La 1.99 -2.33 1.57", "O -2.22 -0.22 -3.22", "O -2.22 0.21 3.22", "O 2.22 -0.22 -3.22", "O 2.22 0.21 3.22", "O -3.88 1.15 -0.88", "O -3.88 -1.15 0.88", "O 3.88 1.15 -0.88", "O 3.88 -1.15 0.88", "La -3.86 1.15 1.56", "La -3.86 -1.15 -1.56", "La 3.86 -1.15 -1.56", "La 3.86 1.15 1.56"]}, "warnings_in_any_run_including_those_set_aside": {"cutoff_below_recommended": "The cutoff of 420 eV is below the recommended 500 eV.", "lost_moment": "An atom or the cell lost its initial magnetic moment.", "changed_spin": "The magnetic moment of an atom or the cell changed by 0.1 Bohr magnetons between two SCF runs.", "neb_end_point": "The last end point is at least 1.603 eV higher than another geometry on the same side of the energy maximum, so the barrier from this end point is underestimated."}, "run_times": ["a first look at one charge, with several r²SCAN relaxations side by side, in our DFT code (91 atoms): 541 s on 16 vCPUs (AMD EPYC).", "a stretch of the search, which is many r²SCAN relaxations and elastic bands, in our DFT code, 2 runs (91 to 241 atoms): 2,790 to 3,840 s each on 16 vCPUs (AMD EPYC).", "r²SCAN single point, in our DFT code, 2 runs (91 atoms): 32 to 56 s each on 16 vCPUs (AMD EPYC, Intel Xeon).", "r²SCAN single point, at the higher cutoff and on the finer mesh, in our DFT code, 2 runs (241 atoms): 163 to 187 s each on 16 vCPUs (AMD EPYC).", "relaxations in r²SCAN and then in HSE06, in our DFT code (91 atoms): 141 s on 16 vCPUs (AMD EPYC).", "elastic bands in r²SCAN and then in HSE06, with their ends' relaxations, in our DFT code (91 atoms): 853 s on 16 vCPUs (AMD EPYC).", "HSE06 single point, in our DFT code (91 atoms): 104 s on 16 vCPUs (AMD EPYC).", "r²SCAN single points that test a closed shell against spin-polarised states, in our DFT code, 3 runs (91 to 241 atoms): 97 to 442 s each on 16 vCPUs (AMD EPYC)."]}